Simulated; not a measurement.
{"formula": "C15H18O3", "space_group": "C2", "property": "band gap", "method": {"name": "HSE06, without phonons or spin–orbit coupling, but for the values that name the coupling", "program": "dft", "known_error": ""}, "notes": ["Coordinates of k are in the reciprocal axes of the conventional cell."], "structure": {"cell": {"a": 15.551, "b": 7.185, "c": 10.956, "beta": 103.61}, "sites": [["C", "4c", 0.0286, 0, 0.1848], ["C", "4c", 0.0396, 0.7676, 0.3582], ["C", "4c", 0.0563, 0.8027, 0.2265], ["C", "4c", 0.1209, 0.3537, 0.005], ["C", "4c", 0.1272, 0.8023, 0.445], ["C", "4c", 0.1329, 0.3916, 0.7271], ["C", "4c", 0.1425, 0.3663, 0.5956], ["C", "4c", 0.1573, 0.7692, 0.2473], ["C", "4c", 0.1926, 0.3254, 0.961], ["C", "4c", 0.1942, 0.808, 0.3862], ["C", "4c", 0.1981, 0.3306, 0.406], ["C", "4c", 0.2023, 0.2997, 0.8293], ["C", "4c", 0.2036, 0.8699, 0.1609], ["C", "4c", 0.2133, 0.3341, 0.547], ["C", "4c", 0.2172, 0.8248, 0.9568], ["H", "4c", 0.0137, 0.8551, 0.6237], ["H", "4c", 0.0187, 0.6227, 0.3645], ["H", "4c", 0.0428, 0.0139, 0.8255], ["H", "4c", 0.0396, 0.7249, 0.9167], ["H", "4c", 0.0441, 0.0334, 0.0953], ["H", "4c", 0.0621, 0.0997, 0.2553], ["H", "4c", 0.0556, 0.365, 0.9432], ["H", "4c", 0.0677, 0.3385, 0.7323], ["H", "4c", 0.0806, 0.387, 0.5261], ["H", "4c", 0.1268, 0.372, 0.1048], ["H", "4c", 0.1356, 0.8153, 0.5455], ["H", "4c", 0.1309, 0.5409, 0.7479], ["H", "4c", 0.129, 0.3598, 0.3615], ["H", "4c", 0.1649, 0.62, 0.2308], ["H", "4c", 0.2024, 0.1493, 0.8103], ["H", "4c", 0.2034, 0.0213, 0.1737], ["H", "4c", 0.2162, 0.1955, 0.3734], ["H", "4c", 0.2389, 0.4345, 0.3737], ["O", "4c", 0.0128, 0.67, 0.1365], ["O", "4c", 0.1578, 0.8352, 0.0292], ["O", "4c", 0.1939, 0.8175, 0.8434]], "relaxed_in": "r²SCAN+rVV10", "starting_structure": "a measured one from the Crystallography Open Database"}, "values": {"band_gap_eV": 3.06, "gap_type": "indirect, but nearly direct", "valence_top_at": "zone-boundary point k = (0, 0, 0.5)", "conduction_bottom_at": "zone-boundary point k = (1, 0, −0.5)", "least_direct_gap_eV": 3.09, "least_direct_gap_at": "zone-boundary point k = (1, 0, −0.5)", "band_gap_with_spin_orbit_eV": 3.06}, "ground_state": {"method": "r²SCAN+rVV10", "program": "dft", "energy_above_hull_meV_per_atom": 182, "band_gap_eV": 2.22, "magnetic_order": "none"}, "notes_on_the_results": {"notes": ["Spin–orbit coupling doesn't change the gap in r²SCAN on this structure, and so is taken not to change HSE06's."]}, "run_times": {"this_property": ["HSE06 single point with band energies (72 atoms, 30 k-points, bands at 4 k-points): 85 s on 32 vCPUs (Intel Xeon).", "r²SCAN single point, 2 runs (72 atoms): 21 s (24 k-points) and 29 s (72 k-points) on 16 vCPUs (Intel Xeon).", "r²SCAN single point with band energies, 2 runs (72 atoms, 24 k-points): 47 s (bands at 62 k-points) and 48 s (bands at 21 k-points) on 16 vCPUs (Intel Xeon).", "r²SCAN+SOC single point with band energies (72 atoms, 24 k-points, with a search for the band edges over many further k-points): 63 s on 16 vCPUs (AMD EPYC).", "Together these used 1.7 vCPU-hours.", "Of these, the runs added for a study of the band edges with spin–orbit coupling (methods run: r²SCAN, r²SCAN+SOC) used 55 vCPU-minutes.", "A calculation may also rest on runs that weren't added for it."]}}